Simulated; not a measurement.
{"formula": "K2SO4", "space_group": "Pnma", "property": "the optical frequencies, with the atoms that move in each", "method": {"name": "lattice dynamics at Γ, starting from the crystal as relaxed in MS2", "program": "VASP 6.6.1", "run_in": "MS2", "as_run": ["VASP calculated the vibrations at Γ from displacements in MS2, for the relaxed crystal."], "in_general": "The harmonic frequencies at the zone centre of the primitive cell are calculated in the ground state's own method and magnetic order, for a metal or an insulator. They leave out the longitudinal shift, anharmonicity and the rest of the zone, so they can't show that a crystal is stable. Against 15 or more crystals' measurements, r²SCAN's and HSE06's highest frequency was typically 2 or 3% off, more if soft. Our DFT code gives the force constants, or VASP the forces on displaced atoms, from which our own scripts take them. The scripts impose the crystal's symmetry and the acoustic sum rule, and find the modes."}, "notes": ["VASP calculated the vibrations at Γ from displacements in MS2, for the relaxed crystal."], "structure": {"cell": {"a": 7.473, "b": 5.759, "c": 10.073}, "sites": [["K", "4c", 0.0098, 0.25, 0.2015], ["K", "4c", 0.3286, 0.25, 0.9117], ["S", "4c", 0.2676, 0.25, 0.5799], ["O", "4c", 0.1997, 0.25, 0.441], ["O", "4c", 0.4651, 0.25, 0.5815], ["O", "8d", 0.1993, 0.0396, 0.6485]], "relaxed_in": "MS2", "starting_structure": "a measured one from the Crystallography Open Database"}, "values": {"lowest_optical_vibration_at_Γ_in_cm⁻¹": 34, "highest_vibration_at_Γ_without_the_longitudinal_shift_in_cm⁻¹": 1155}, "notes_on_the_results": {"notes": ["Optical vibrations at Γ in cm⁻¹, each with the element that has the largest share of its kinetic energy: 34 (67% O), 46 (56% O), 66 (55% O), 66 (42% K), 72 (49% O), 74 (85% O), 84 (82% O), 84 (51% O), 85 (55% K), 94 (56% O), 95 (41% O), 97 (72% K), 98 (89% O), 98 (49% O), 99 (51% O), 103 (94% K), 105 (54% K), 107 (82% K), 107 (52% O), 113 (74% O), 114 (51% O), 115 (45% O), 115 (53% K), 119 (69% K), 119 (60% K), 121 (61% K), 124 (59% O), 128 (68% K), 129 (76% K), 133 (80% O), 133 (59% K), 133 (63% K), 136 (47% O), 139 (44% O), 139 (55% O), 143 (55% K), 150 (46% K), 151 (67% K), 153 (66% K), 154 (74% K), 159 (65% K), 166 (75% K), 169 (54% K), 180 (89% K), 180 (84% K), 434 (100% O), 437 (100% O), 437 (100% O), 438 (100% O), 440 (100% O), 443 (100% O), 443 (100% O), 444 (100% O), 597 (77% O), 599 (78% O), 600 (77% O), 601 (77% O), 602 (79% O), 602 (77% O), 603 (77% O), 605 (78% O), 607 (80% O), 608 (78% O), 611 (79% O), 617 (80% O), 970 (100% O), 970 (100% O), 971 (100% O), 971 (100% O), 1077 (55% O), 1089 (55% O), 1089 (55% O), 1091 (55% O), 1092 (55% O), 1095 (55% O), 1095 (55% O), 1112 (56% O), 1133 (56% O), 1134 (55% O), 1150 (55% O), 1155 (54% O). In a polar crystal these are the transverse frequencies.", "Each element's frequency in cm⁻¹, if one of its atoms moved in every primitive cell, all in step, with the other atoms held, as a root mean square over sites and directions: K 126, S 799 and O 597. The root mean square of all the frequencies at Γ, with the three acoustic ones as zero, is 547 cm⁻¹."]}, "run_times": {"this_calculation": ["VASP, MS2 forces in one displaced cell for Γ phonons, 26 runs (28 atoms, 24 k-points): 1.9 to 9.8 min each on 16 vCPUs, summing to 1.9 h."]}}